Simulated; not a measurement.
{"formula": "ZnSe", "space_group": "F-43m", "property": "surface energy and band edges", "of": {"face": "(2 1 1)", "terminations": ["half a plane of ZnSe, with ZnSe at 1.16 Å beneath it as cut", "half a plane of ZnSe, with ZnSe at 1.16 Å beneath it as cut"]}, "method": {"name": "r²SCAN on a slab", "program": "dft"}, "notes": ["The cut leaves half of one plane on each side, and a face that ends in a whole plane can have very different values. The measurements needn't be of this ending.", "The cut breaks 10.2 Zn–Se (2.45 Å) bonds per nm², for the two new faces together.", "The slab's two sides end in the same planes, but their atoms may lie differently, so its energy and stress are their means, and any pair of numbers has one for each.", "The slab is bare and stoichiometric. A learned potential (PET-OMat) chose its cut.", "The remaining notes are on the crystal's structure and ground state.", "The gap in r²SCAN is typically 20 to 30% too narrow, by our tests."], "caution": "Some of these results are doubtful; see the notes after them.", "structure": {"cell": {"a": 5.666}, "sites": [["Zn", "4a", 0, 0, 0], ["Se", "4c", 0.25, 0.25, 0.25]], "relaxed_in": "r²SCAN", "starting_structure": "a measured one from the Crystallography Open Database", "slab": {"atoms": 72, "thickness_A": 20.8, "surface_cell": {"a": 8.01, "b": 9.81, "gamma": 90.0}}}, "values": {"mean_surface_energy_J_per_m2": null, "ionisation_energy_eV": null, "electron_affinity_eV": null}, "measured": ["The measured ionisation energy is 6.82 eV, on the (110) face (quoted by Chen and Pasquarello, Physical Review B, 2014).", "A measured value depends on the face, and on how clean and flat the surface was."], "ground_state": {"method": "r²SCAN", "program": "dft", "energy_above_hull_meV_per_atom": 0, "magnetic_order": "none"}, "notes_on_the_results": {"notes": ["As cut, the slab has an electric field inside, from a polar cut or from charge that passes between its sides, and it wasn't relaxed. Another termination of this face needn't have one. Such a field tilts a slab's levels, and makes its energy depend on its thickness. So its figures are unreliable, and none is given as a value."], "on_the_method": {"known_error": "None applies, since it gives no value."}}, "run_times": {"this_property": ["The learned potential PET-OMat, first guess at the structure, which DFT may not use (2 atoms): 12 s on 4 vCPUs (AMD EPYC).", "The learned potential PET-OMat, screening and relaxations of candidate slabs, 4 runs (at most 128 atoms): from 25 s (1 face) to 80 s (7 faces) on 16 vCPUs (AMD EPYC), summing to 3.4 min.", "r²SCAN relaxation in a fixed cell (16 atoms, 12 k-points, cell with vacuum, 3 steps): 1.9 min on 4 vCPUs (Intel Xeon Platinum 8488C).", "r²SCAN relaxation in a fixed cell, 2 runs (cell with vacuum, 3 steps): 44 s (22 atoms, 12 k-points) and 56 s (28 atoms, 9 k-points) on 16 vCPUs (AMD EPYC).", "r²SCAN relaxation in a fixed cell (20 atoms, 9 k-points, cell with vacuum, 3 steps): 4 s on one H100 GPU.", "r²SCAN single point, 10 runs: from 5 s (4 atoms, 144 k-points) to 2.2 min (28 atoms, 16 k-points, cell with vacuum) on 4 vCPUs, summing to 6.5 min.", "r²SCAN single point, 6 runs: from 12 s (2 atoms, 4,900 k-points) to 25 min (72 atoms, 42 k-points, cell with vacuum) on 16 vCPUs (AMD EPYC), summing to 38 min.", "r²SCAN single point with band energies, 2 runs (cell with vacuum): 39 s (22 atoms, 20 k-points, bands at 33 k-points) and 2.4 min (28 atoms, 16 k-points, bands at 28 k-points) on 16 vCPUs (AMD EPYC).", "r²SCAN single point with band energies, 2 runs (2 atoms, bands at 1 k-point): 1 s (6×6×6 k-mesh) and 1 s (5×5×5 k-mesh) on 4 vCPUs (AMD EPYC).", "HSE06 single point, 3 runs: from 3 s (2 atoms, 6×6×6 k-mesh) to 3.8 min (20 atoms, 9 k-points, cell with vacuum) on 16 vCPUs, summing to 5.0 min.", "Together these used 14 vCPU-hours and 4 s of an H100.", "These runs were for 4 cuts of its faces together."]}}